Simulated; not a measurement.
{"formula": "Ca2Si", "space_group": "Pnma", "property": "point defect", "of": {"defect": "P on Si's site"}, "method": {"name": "HSE06 supercell at one k-point, with the atoms held where r²SCAN left them after a search in PBEsol, and corrected for its size", "program": "VASP 6.6.1, with our DFT code for the band gap and the permittivities, and pydefect 0.10.1 for the correction", "known_error": "Twenty donors' levels were 0.13 eV from measured ones on average, but the eight deeper than 0.1 eV were 0.3 off and the worst 1.2."}, "notes": ["Charges from +1 to −1 were calculated, in a supercell of 48 atoms whose images lie 11.8 Å apart. There, at one mean-value k-point, away from Γ, VASP relaxed eight defect structures with PBEsol, and then, with r²SCAN, the best at each charge that the defect held. A relaxation stops, often at its first step in the second functional, once it is predicted to gain under 4 meV more in the first or 8 meV in the second, and that gain is counted. One that runs out of steps may have up to 50 meV left. The size correction (after Kumagai and Oba) uses a static permittivity of 23 to 27 by axis, from our DFT code's perturbation theory with r²SCAN. That functional gives this crystal a direct gap of only 0.54 eV, so the permittivity is a rough one, from a coarse k-mesh that avoids the points of high symmetry.", "Only the nearest neighbours are listed, so longer bonds may be left out.", "A shallow level's depth isn't the hybrid's own, since the model takes its mass and permittivity from the study in r²SCAN."], "caution": "Some of these results are doubtful; see the notes after them.", "values": {"host_band_gap_eV": 0.71, "stable_charges": [1, 0], "further_charges_may_be_stable": true, "transition_levels": [{"charges": "+1/0", "above_valence_band_eV": 0.71, "below_conduction_band_eV": 0.0, "kind": "shallow donor"}]}, "structure": {"cell": {"a": 7.619, "b": 4.815, "c": 9.007}, "sites": [["Ca", "4c", 0.0194, 0.25, 0.1776], ["Ca", "4c", 0.1537, 0.25, 0.5751], ["Si", "4c", 0.2534, 0.25, 0.8958]], "relaxed_in": "r²SCAN", "starting_structure": "a calculated one from the Materials Project"}, "ground_state": {"method": "r²SCAN", "program": "our DFT code", "energy_above_hull_meV_per_atom": 0, "magnetic_order": "none"}, "notes_on_the_results": {"notes": ["VASP then ran HSE06 on two of the defect's structures and on the perfect cell, with the atoms held. Those are the states that were stable in r²SCAN or might become so, and the hybrid hasn't tested any other charge. The valence-band top is the perfect cell's highest level, moved by r²SCAN's step from its k-point to the true top, and the gap of 0.7 eV is HSE06's by our DFT code.", "As the Fermi level rises through the gap, the defect's charge goes from +1 to 0. (+1/0) is shallow: no deeper state of its electron was found, and a hydrogen-like model with a calculated band mass of 0.3 free-electron masses binds it by under 0.01 eV. No negative state was found to be stable in the gap.", "Counting from the valence-band top, the study from r²SCAN's energies, in the same gap, has (+1/0) shallow, under 0.01 eV from the conduction-band bottom by a hydrogen-like model.", "At a charge of +1, it has 9 Ca at 2.93 to 3.70 Å, where Si had 9 Ca at 2.98 to 3.56 Å.", "In HSE06 some of the charge is in a band at a charge of 0, so that state is left out.", "At a charge of −1 the extra electrons spread widely from each of the search's usual starting structures that settled in PBEsol, whose conduction band lies too low. So four distorted starting structures were relaxed again at a k-point where that band lies 0.26 eV higher. None gave a settled structure with those electrons localised in the gap. A DX centre isn't ruled out.", "These further numbers aren't settled. A state at a charge of 0 isn't counted, since some of the charge is in a band. If it is counted, then by HSE06's own states, at +1 and 0, (+1/0) lies 0.28 eV inside the conduction band. The energy of so spread an electron depends on the cell. At its one k-point, the perfect crystal's lowest empty level lies 0.47 eV above the conduction-band bottom, and the electron gains up to 0.10 eV by exchange with itself.", "The remaining notes are on the crystal's structure and ground state.", "At its size, the gap in r²SCAN is typically 20 to 40% too narrow, by our tests, and can be under half the real one."]}, "run_times": {"this_property": ["Our DFT code, r²SCAN single point (12 atoms, 45 k-points): 7 s on 4 vCPUs (AMD EPYC).", "Our DFT code, HSE06 single point with band energies (12 atoms, 54 k-points, bands at 2 k-points): 88 s on 16 vCPUs (AMD EPYC).", "Our DFT code, r²SCAN single point with band energies (12 atoms, 72 k-points, bands at 4 k-points): 14 s on 4 vCPUs (AMD EPYC).", "Our DFT code, r²SCAN DFPT permittivity and Born charges with their ground state (12 atoms, 45 k-points): 2.3 min on 16 vCPUs (AMD EPYC).", "Our DFT code, r²SCAN DFPT Γ-point phonons with their ground state (12 atoms, 45 k-points): 6.8 min on 16 vCPUs (AMD EPYC).", "pydefect, finite-size charge corrections, 8 runs: 2 to 3 s each on 4 vCPUs (AMD EPYC), summing to 17 s.", "Its runs, timed or not, include those on the perfect crystal, and the semilocal search for the defect's structures."]}}